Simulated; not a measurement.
{"formula": "Mg4GaSn4", "space_group": "I4/mmm", "property": "orbital make-up of the electronic states", "method": {"name": "r²SCAN, with Löwdin's projections of the states", "program": "our DFT code", "known_error": "In our tests on 61 crystals, our DFT code and VASP agreed within 0.05 eV on a centre and 1 point on a share nine times in ten, but another choice of orbitals often changes a share by 10 to 60% of itself, and typically moves a centre by 0.1 eV, or by 0.3 for an early metal's d and 0.7 for a metal's p."}, "notes": ["Our DFT code projects the states on free atoms' orbitals, made orthogonal by Löwdin's method, and our own script averages over energy, so counts and shares are approximate.", "A shell's centre is the mean energy of the middle 80% of its filled states, over all its element's atoms, and its marks are the means around their 10% and 90% points. Its count includes its share of the bonds, so a formally empty shell has one too.", "Energies are from the Fermi level, and states are counted down to −17 eV. A shell may have gaps between its marks, so its centre is a mean and needn't be a level. Weight in a distant band can pull a mark far out, and the centre too.", "Densities of states are of both spins, and are converged to about 5%, except beside narrow peaks and in dips. Those at the Fermi level are averaged over about 0.1 eV, so beside a steep edge they take in its tail.", "The rest of the states lies in shells that aren't named, such as most elements' outer s, or in no orbital, as between the atoms. Most metals' empty p shells aren't projected on, so their neighbours' counts and shares take in part of that weight.", "These states are calculated without spin–orbit coupling, which would split Sn 5p.", "The remaining notes are on the crystal's structure and ground state.", "r²SCAN puts grey tin, the reference for Sn, about 0.1 eV per atom too far below white tin, the metal (against the real difference in Mehl et al., arXiv:2010.07168). So a metal's formation energy can be about 0.1 eV too high for each Sn atom, as our fit to measured intermetallics also finds, with a wide scatter. That changes its energy above the hull only where elemental Sn is a competing phase."], "structure": {"cell": {"a": 9.721, "c": 4.398}, "sites": [["Mg", "8h", 0.3372, 0.3372, 0], ["Ga", "2a", 0, 0, 0], ["Sn", "8i", 0.3137, 0, 0]], "relaxed_in": "r²SCAN", "starting_structure": "a calculated one from the Alexandria database"}, "values": {"filled_shells": {"Ga 4s": {"electrons_per_atom": 1.5, "centre_eV": -5.88, "lower_mark_eV": -9.3, "upper_mark_eV": -1.5}, "Ga 4p": {"electrons_per_atom": 2.6, "centre_eV": -3.47, "lower_mark_eV": -8.0, "upper_mark_eV": -0.8}, "Sn 5s": {"electrons_per_atom": 1.7, "centre_eV": -6.93, "lower_mark_eV": -9.7, "upper_mark_eV": -2.0}, "Sn 5p": {"electrons_per_atom": 3.0, "centre_eV": -3.0, "lower_mark_eV": -7.1, "upper_mark_eV": -0.6}}, "states_at_the_fermi_level_per_eV_per_atom": 0.43, "mean_states_per_eV_per_atom_in_ranges_from_the_fermi_level": {"−1.5 to 0 eV": 0.4, "−0.3 to 0 eV": 0.43, "0 to 0.3 eV": 0.45, "0 to 1.5 eV": 0.47}, "shares_at_the_fermi_level_percent": {"Sn 5p": 56, "Ga 4p": 9, "Sn 5s": 7, "Ga 4s": 3, "the rest": 25}, "states_at_the_fermi_level_per_eV_per_atom_of_its_element": {"Ga 4s": 0.1, "Ga 4p": 0.34, "Sn 5s": 0.069, "Sn 5p": 0.54}}, "ground_state": {"method": "r²SCAN", "program": "our DFT code", "energy_above_hull_meV_per_atom": 172, "magnetic_order": "none"}, "notes_on_the_results": {"notes": ["Within 1.5 eV of the Fermi level the density of states, per eV and atom and averaged over about 0.1 eV, is highest (0.51) at +1.40 eV. Within 1.5 eV of the Fermi level it is lowest (0.36) at −0.45 eV.", "The remaining notes are on the crystal's structure and ground state.", "The crystal's relaxation began in space group I4/m with 9 atoms in the primitive cell, and ended within 0.03 Å of the higher symmetry of space group I4/mmm."]}, "run_times": {"this_property": ["Our DFT code, r²SCAN single point with density of states (9 atoms, 9×9×9 k-mesh, 16×16×16 k-mesh for the density of states): 37 s on 16 vCPUs (AMD EPYC)."]}}